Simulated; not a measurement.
{"formula": "Zn2WO4", "space_group": "C2/c", "property": "point defect", "of": {"defect": "W on Zn's site"}, "method": {"name": "DD-RSH-CAM supercell at one k-point, with the atoms held where r²SCAN left them after a search in PBEsol, and corrected for its size", "program": "VASP 6.6.1, with our DFT code for the band gap and the permittivities, and pydefect 0.10.1 for the correction"}, "notes": ["Charges from +3 to −4 were calculated, in a supercell of 70 atoms whose images lie 10.2 Å apart. There, at one mean-value k-point, away from Γ, VASP relaxed 35 defect structures with PBEsol, and then, with r²SCAN, the best at each charge that the defect held. A relaxation stops, often at its first step in the second functional, once it is predicted to gain under 4 meV more in the first or 8 meV in the second, and that gain is counted. One that runs out of steps may have up to 50 meV left. The size correction (after Kumagai and Oba) uses a static permittivity of 13 to 31 by axis.", "Each charge's spin was chosen at a k-point that splits degenerate levels, and in PBEsol unless another came close there, so a higher one may be the true one. Only the nearest neighbours are listed, so longer bonds may be left out.", "The remaining notes are on the crystal's structure and ground state.", "The gap in r²SCAN is typically 20 to 30% too narrow, by our tests."], "caution": "Some of these results are doubtful; see the notes after them.", "structure": {"cell": {"a": 7.924, "b": 10.906, "c": 4.787, "beta": 115.23}, "sites": [["Zn", "8f", 0.1433, 0.1192, 0.4662], ["W", "4e", 0, 0.6029, 0.25], ["O", "8f", 0.1522, 0.4502, 0.1577], ["O", "8f", 0.1512, 0.2948, 0.676]], "relaxed_in": "r²SCAN", "starting_structure": "a calculated one from the Open Quantum Materials Database"}, "values": {"host_band_gap_eV": 2.12, "stable_charges": [3, 2, 1, 0, -1, -4], "transition_levels": [{"charges": "+3/+2", "above_valence_band_eV": 0.04, "below_conduction_band_eV": 2.07}, {"charges": "+2/+1", "above_valence_band_eV": 0.61, "below_conduction_band_eV": 1.5}, {"charges": "+1/0", "above_valence_band_eV": 0.74, "below_conduction_band_eV": 1.37}, {"charges": "0/-1", "above_valence_band_eV": 1.67, "below_conduction_band_eV": 0.44}, {"charges": "-1/-4", "above_valence_band_eV": 1.93, "below_conduction_band_eV": 0.19}]}, "ground_state": {"method": "r²SCAN", "program": "our DFT code", "energy_above_hull_meV_per_atom": 92, "magnetic_order": "none"}, "notes_on_the_results": {"notes": ["VASP then ran DD-RSH-CAM on eight of the defect's structures and on the perfect cell, with the atoms held. Those are the states that were stable in r²SCAN or might become so, with any other spin that lay lowest in PBEsol but that neither of the two could hold, and the hybrid hasn't tested any other charge. The valence-band top is the perfect cell's highest level, moved by r²SCAN's step from its k-point to the true top, and the gap of 2.1 eV is DD-RSH-CAM's by our DFT code. These values leave out spin–orbit coupling, which narrows the ground state's gap by 0.05 eV. DD-RSH-CAM's share of exact exchange falls from 100% at short range to 16% at long range, which is the inverse of the crystal's electronic permittivity, and is half way between at 0.4 Å. Where a band edge is made of d levels whose shell isn't full, DD-RSH-CAM's gap can be far too wide: by 1 to 3 eV in the monoxides from MnO to NiO (Liu et al., 2020, J. Phys.: Condens. Matter 32, 015502). In our tests it is 0.7 eV too wide in TiO₂, whose shell is empty, and in LiCoO₂, whose cobalt has no moment, it is 6.5 eV where HSE06 gives 4.2.", "As the Fermi level rises through the gap, the defect's charge goes from +3 to +2, then +1, then 0, then −1, then −4. (+3/+2) lies 0.04 eV above the valence-band top and 2.07 eV below the conduction-band bottom. (+2/+1) lies 0.61 eV above the valence-band top and 1.50 eV below the conduction-band bottom. (+1/0) lies 0.74 eV above the valence-band top and 1.37 eV below the conduction-band bottom. (0/−1) lies 1.67 eV above the valence-band top and 0.44 eV below the conduction-band bottom. (−1/−4) lies 1.93 eV above the valence-band top and 0.19 eV below the conduction-band bottom. It takes more than one electron at once (negative U), and there the charge −2 lies 0.53 eV higher and −3 lies 0.12 eV higher.", "Counting from the valence-band top, the study from r²SCAN's energies, in HSE06's gap of 1.9 eV, has (+3/+2) at 0.06 eV; (+2/+1) at 0.46 eV; (+1/0) at 0.56 eV; (0/−3) at 1.56 eV. That puts (+3/+2) 1.81 eV, (+2/+1) 1.41 eV, (+1/0) 1.31 eV and (0/−3) 0.31 eV below HSE06's conduction-band bottom.", "At a charge of +2, with two unpaired electrons and 67% of the atoms' spin on one W, it has 4 O at 1.85 to 2.23 Å, where Zn had 3 O at 1.99 to 2.22 Å and 1 Zn at 2.33 Å (of which 1 Zn is now 2.61 Å away), and lies 0.5 Å off the site, and one Zn atom has moved 0.9 Å away from the defect's site. At a charge of +1, with one unpaired electron and 75% of the atoms' spin on one W, it has 4 O at 1.90 to 2.14 Å, where Zn had 3 O at 1.99 to 2.22 Å and 1 Zn at 2.33 Å (of which 1 Zn is now 2.65 Å away), and lies 0.8 Å off the site, and one Zn atom has moved 0.8 Å away from the defect's site. At a charge of +3, with one unpaired electron and 77% of the atoms' spin on one W, it has 4 O at 1.80 to 2.17 Å, where Zn had 3 O at 1.99 to 2.22 Å and 1 Zn at 2.33 Å (of which 1 Zn is now 2.65 Å away), and lies 0.5 Å off the site, and one Zn atom has moved 0.9 Å away from the defect's site. At a charge of 0, it has 4 O at 1.88 to 2.16 Å, where Zn had 3 O at 1.99 to 2.22 Å and 1 Zn at 2.33 Å (of which 1 Zn is now 2.62 Å away), and lies 0.8 Å off the site, and one Zn atom has moved 0.8 Å away from the defect's site. At a charge of −1, with one unpaired electron and 63% of the atoms' spin on two W, it has 4 O at 1.92 to 2.16 Å, where Zn had 3 O at 1.99 to 2.22 Å and 1 Zn at 2.33 Å (of which 1 Zn is now 2.59 Å away), and lies 0.8 Å off the site, and 2 Zn atoms have moved 0.7 to 0.8 Å off their sites.", "At a charge of −4, DD-RSH-CAM leaves a force of 1.9 eV/Å, net of any in the perfect cell, on an atom, so that state might gain up to some tenths of an eV by relaxing.", "Where W has a partly filled d or f shell, its levels are less sure, since its structures and spins come from semilocal functionals, and a hybrid too can misplace such a shell. That near the valence-band top, and at so high a charge, (+3/+2) may not lie in the gap at all, given the error of the correction for the cell's size. That near the conduction-band bottom, and at so high a charge, (−1/−4) may not lie in the gap at all, given the error of the correction for the cell's size.", "The charge +1 is stable by only 0.07 eV, which is within this method's error, so it may not be stable at all. In the study in r²SCAN, the last electron at a charge of −1 and −4 is bound hardly more deeply, if at all, than one that traps itself in the perfect crystal, which gains 0.22 eV with its self-interaction avoided. So it may belong or pass to the host, and those charges may not be stable."], "on_the_method": {"known_error": "This sort of defect wasn't checked systematically, but donors' levels deeper than 0.1 eV were 0.4 eV from measured ones on average, and anion vacancies' 0.2 eV."}}, "run_times": {"this_property": ["Our DFT code, r²SCAN DFPT permittivity and Born charges with their ground state (14 atoms, 144 k-points, further k-points of its own for the field's response): 99 s on 16 vCPUs (AMD EPYC).", "Our DFT code, RPA@r²SCAN dielectric matrix at one q-point with its ground state (14 atoms, 4 k-points, 781 empty bands, 150 eV screening cutoff): 15 s on 16 vCPUs (Intel Xeon).", "Our DFT code, DD-RSH-CAM single point (14 atoms, 90 k-points): 2.1 min on 16 vCPUs (AMD EPYC).", "Our DFT code, DD-RSH-CAM's screened stand-in single point with band energies (14 atoms, 90 k-points, bands at 4 k-points): 2.4 min on 16 vCPUs (AMD EPYC).", "Our DFT code, r²SCAN single point (14 atoms, 60 k-points): 7 s on 4 vCPUs (AMD EPYC).", "Our DFT code, HSE06 single point with band energies (14 atoms, 90 k-points, bands at 4 k-points): 2.4 min on 16 vCPUs (AMD EPYC).", "Our DFT code, r²SCAN single point with band energies (14 atoms, 96 k-points, bands at 4 k-points): 11 s on 4 vCPUs (AMD EPYC).", "Our DFT code, r²SCAN DFPT Γ-point phonons, permittivity and Born charges with their ground state (14 atoms, 144 k-points, further k-points of its own for the field's response): 2.7 min on 16 vCPUs (AMD EPYC).", "pydefect, finite-size charge corrections, 45 runs: 2 to 3 s each on 4 vCPUs (AMD EPYC), summing to 1.9 min.", "Its runs, timed or not, include those on the perfect crystal, and the semilocal search for the defect's structures."]}}